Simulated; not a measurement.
{"formula": "Ga2SiTe", "space_group": "I-42d", "property": "band gap under pressure", "method": {"name": "r²SCAN+rVV10, from cells of slightly less and more volume with the shape and atoms relaxed, at 0 K", "program": "dft", "known_error": "In our tests of r²SCAN on nine mostly stiff crystals without moments, the gap's dE/d ln V was on average 1.0 eV from the measured one and its dE/dP 7 meV per GPa, though a soft crystal's error per GPa can be many times that."}, "notes": ["The slopes leave out spin–orbit coupling, which can change them.", "The remaining notes are on the crystal's structure and ground state.", "Without spin–orbit coupling, a narrow gap in r²SCAN+rVV10 of a compound of Sb, Te, Hg or Tl can be too wide as well as too narrow.", "With spin–orbit coupling a gap in r²SCAN+rVV10 is usually too narrow, so it needn't be nearer the real one than the gap without."], "values": {"gap_slope_with_pressure_meV_per_GPa": null, "gap_slope_with_log_volume_eV": null, "least_direct_gap_slope_with_log_volume_eV": 1.69, "hydrostatic_bulk_modulus_GPa": 59.5}, "structure": {"cell": {"a": 5.882, "c": 11.786}, "sites": [["Ga", "8d", 0.2003, 0.25, 0.125], ["Si", "4a", 0, 0, 0], ["Te", "4b", 0, 0, 0.5]], "relaxed_in": "r²SCAN+rVV10", "starting_structure": "a calculated one from the Alexandria database"}, "ground_state": {"method": "r²SCAN+rVV10", "program": "dft", "energy_above_hull_meV_per_atom": 28, "band_gap_eV": 1.04, "band_gap_with_spin_orbit_eV": 0.9, "magnetic_order": "none"}, "notes_on_the_results": {"notes": ["With 2% less and more volume (steps of 0.02 in ln V), and the shape and atoms relaxed, the pressure changes by +1.24 and −1.14 GPa, which is a bulk modulus of 59.5 GPa. Each 1% of volume changes a by 0.34% and c by 0.32%.", "The r²SCAN+rVV10 gap changes by −40 meV when squeezed and by +31 meV when stretched. Those make no single slope, as the bottom of the conduction bands moves to another k-point when stretched. The squeezed side alone gives a dE/d ln V of 2.00 eV and the stretched side 1.57, and neither counts as a result.", "The least direct gap changes by −35 meV when squeezed and by +33 meV when stretched, so its dE/d ln V is 1.69 eV and its dE/dP is −28.4 meV per GPa."]}, "run_times": {"this_property": ["r²SCAN+rVV10 relaxation in a fixed cell, 5 runs (8 atoms, 200 k-points): from 7 s (1 step) to 10 s (3 steps) on 16 vCPUs (AMD EPYC), summing to 40 s.", "r²SCAN+rVV10 single point with band energies, 3 runs (8 atoms, 75 k-points, bands at 39 k-points): 13 to 15 s each on 4 vCPUs (AMD EPYC), summing to 42 s.", "Together these used 13 vCPU-minutes."]}}